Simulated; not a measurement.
{"material": "amorphous SiO₂/largely crystalline HfO₂ with an oxide layer of 75% W and 25% Y", "family": "dipole layers between amorphous silica and largely crystalline hafnia", "design": {"dopant": "Y", "codopant": "W", "share": 75}, "added_cations_1e14_per_cm2": {"W": 5.44, "Y": 1.81}, "method": "Learned potentials made this structure. NEP89 quenched the two films, and PET-MAD relaxed them, and then, with every mass set to 25 u, melted the middle of the stack at 5000 K, held it at 3200 K for 4.5 ps, cooled it to 1400 K in 9 ps and then to 100 K, and relaxed it. r²SCAN at 500 eV (PAW, Γ point, dipole correction) then relaxed it for up to 12 steps, towards 0.12 eV/Å. Atoms tagged 0 stayed where the potentials put them, and those tagged 2 moved as one body. The undoped stacks' and crystalline oxides' values were calculated beforehand in the DFT code, with the same PAW files. A threshold shift is the vacuum step of a blank, which is the same stack with a layer of HfO₂, less this stack's.", "check_against_measurements": "This method missed its check: for six elements, differences between mean shifts were 0.32 V off, where 0.25 was allowed and predicting no change gives 0.44. That supports a large change's direction, and not its size. The other quantities are unchecked. No measured shift was compared for W. Measured with Y alone, in other stacks: −0.14 V for 0.1 nm of its oxide, and −0.22 V for 0.7 nm (Zheng et al., IEEE Transactions on Electron Devices, 2022).", "limits": "There is no silicon channel, gate metal or fixed charge, and the layer was put at the interface by hand. The potentials have no explicit long-range electrostatics. PET-MAD's energies favour large dipoles more than r²SCAN's do, so it probably exaggerates differences between layers. The slab's free faces can set its gap. The melt's height is fixed by an assumed volume for each oxide, which the added thickness mostly repeats.", "note": "This is one small glass. Its step scatters from glass to glass by 0.6 to 1.2 V, depending on the layer, so only the mean of many is a prediction. A state's shares are as the DFT code divides it among the atoms, and another division would give other shares.", "zero_of_the_shifts": "The blank only adds HfO₂ to HfO₂, which should shift nothing, yet its vacuum step lies 0.26 ± 0.05 V from that of the stack with no layer, for an unknown cause. So the zero of these shifts is unsure by about that much, and those from the blank were mostly more negative than the measured ones. This layer's mean shift is negative from the blank and positive from the stack with no layer, so the calculation doesn't show which way it moves a threshold.", "threshold_shift_of_all_cells_V": {"mean": -0.235, "standard_error": 0.076, "cells": 127, "mean_from_the_stack_with_no_layer": 0.027}, "r2SCAN": {"vacuum_step_hafnia_less_silica_eV": -1.664, "slab_gap_eV": 3.229, "highest_filled_state_shares": {"O": 0.94, "Si": 0.0, "Hf": 0.05, "W": 0.0, "Y": 0.0}, "lowest_empty_state_shares": {"O": 0.39, "Si": 0.0, "Hf": 0.06, "W": 0.55, "Y": 0.01}, "threshold_shift_V": -0.263, "largest_force_left_eV_per_angstrom": 0.087, "dopants": {"W": {"effective_coordination_number": 4.58, "oxygen_bond_angstrom": 1.835, "share_of_its_oxygens_on_Si": 0.21, "share_of_its_oxygens_on_Hf": 0.48}, "Y": {"effective_coordination_number": 5.5, "oxygen_bond_angstrom": 2.271, "share_of_its_oxygens_on_Si": 0.33, "share_of_its_oxygens_on_Hf": 0.17}}, "Si_O_Si_bridges": 44, "oxygens_on_one_Si": 9, "O_O_bonds": 0}, "structure_from_the_learned_potentials": {"cell_angstrom": [10.5, 10.5, 30.0], "elements": "O O O O Si O O Si Si Si O O Si O O O O Si Si O O O O O Si Si O Si O O O O O Si Si Si O Si Si Si Si O O O O O O Si O O O O O O O O O O Si Si Si O O Si O O Si O O O Si O O O O O Hf O O Hf O O O O Hf O O O O O O O Hf O Hf O Hf O O Hf O O Hf Hf Hf Hf O Hf Hf O O Hf O O Hf O O O O O O Hf Hf O Hf O O O O O Hf Hf Hf O O Hf O Hf O O Hf O O O W O O O O W W O O W O O O O Y O O O W O O O W O O O O O Y", "tags": "10110100000110001001000101100101011111111000110110010101111011101001000121111222212212211111221112221112111221121212212121112112121222221221122211111111111111111111111111111", "positions_angstrom": [[2.003, 6.471, 10.539], [8.428, 9.501, 7.212], [1.318, 2.783, 9.321], [1.683, 6.223, 13.262], [6.46, 1.243, 5.736], [3.309, 9.88, 15.043], [7.334, 5.438, 5.453], [0.918, 10.482, 6.25], [5.293, 10.36, 7.981], [8.407, 6.592, 5.911], [3.147, 2.494, 5.819], [9.446, 7.702, 17.824], [6.894, 8.171, 11.097], [2.041, 4.934, 5.789], [6.105, 4.55, 7.703], [6.341, 0.931, 7.328], [5.158, 0.028, 9.565], [0.314, 2.493, 8.063], [7.405, 8.448, 7.908], [1.84, 9.491, 10.032], [0.814, 1.424, 6.973], [8.409, 8.034, 5.081], [5.873, 8.886, 7.519], [4.892, 5.339, 9.805], [0.693, 5.272, 6.657], [4.968, 0.042, 11.165], [5.631, 1.452, 11.735], [3.574, 0.929, 5.864], [9.287, 2.164, 8.456], [5.107, 2.765, 9.539], [3.861, 0.274, 7.34], [2.37, 8.565, 12.64], [2.281, 0.068, 5.352], [0.516, 9.375, 9.057], [1.399, 7.772, 13.683], [2.33, 5.598, 11.896], [10.361, 8.19, 13.303], [0.761, 6.409, 9.451], [9.128, 1.511, 10.034], [4.923, 9.833, 14.953], [2.078, 9.785, 11.61], [7.872, 6.982, 7.404], [10.147, 10.115, 5.302], [5.003, 0.852, 5.066], [5.732, 9.195, 11.604], [10.475, 7.855, 9.451], [0.218, 3.897, 7.322], [6.204, 2.585, 10.706], [3.442, 0.159, 11.655], [9.927, 5.966, 5.886], [1.153, 6.205, 7.885], [6.355, 6.673, 11.479], [7.592, 0.254, 5.076], [5.582, 0.574, 14.213], [3.555, 4.084, 7.83], [7.579, 2.15, 10.11], [3.943, 5.509, 12.167], [6.095, 3.938, 11.692], [0.603, 3.65, 10.523], [6.264, 4.364, 6.071], [5.341, 5.419, 11.352], [10.0, 0.056, 9.527], [10.452, 5.075, 9.971], [4.898, 4.13, 8.743], [9.974, 2.602, 10.999], [6.743, 2.852, 5.621], [3.355, 4.049, 6.204], [1.709, 4.103, 11.639], [0.94, 9.397, 7.454], [4.732, 4.597, 5.516], [8.635, 9.6, 5.603], [7.348, 8.388, 9.552], [4.474, 9.501, 23.118], [8.197, 8.481, 12.014], [5.297, 9.92, 16.562], [8.368, 4.154, 21.286], [2.371, 9.451, 16.743], [7.243, 0.755, 24.878], [1.945, 9.499, 22.912], [0.703, 2.501, 24.501], [7.242, 7.757, 24.89], [3.042, 7.787, 21.166], [7.242, 4.25, 24.884], [4.799, 4.255, 24.927], [4.154, 0.692, 19.424], [4.799, 7.749, 24.929], [4.478, 2.503, 23.113], [8.377, 7.896, 21.049], [9.008, 10.279, 14.177], [8.177, 2.478, 19.329], [5.408, 6.171, 19.292], [5.691, 0.846, 20.786], [5.948, 2.502, 24.507], [9.721, 9.501, 23.121], [4.268, 4.44, 19.342], [1.189, 2.76, 16.115], [6.995, 2.449, 20.928], [4.801, 0.754, 24.929], [7.194, 6.01, 22.929], [5.946, 9.501, 24.51], [5.799, 4.145, 20.794], [0.561, 0.735, 20.64], [9.905, 0.596, 18.75], [0.698, 6.002, 24.503], [1.692, 2.435, 20.743], [1.544, 9.442, 20.852], [3.337, 2.514, 19.503], [3.36, 7.752, 23.398], [5.942, 6.002, 24.51], [3.124, 4.331, 21.238], [0.294, 2.513, 19.014], [8.607, 7.753, 23.412], [7.688, 9.27, 16.461], [7.192, 9.503, 22.925], [6.76, 6.058, 20.804], [4.477, 6.004, 23.11], [10.055, 4.255, 24.932], [8.204, 0.734, 21.375], [1.996, 7.755, 24.876], [5.803, 7.879, 21.029], [9.723, 6.005, 23.117], [9.532, 4.103, 19.545], [6.919, 9.593, 20.832], [3.099, 0.956, 17.335], [3.363, 4.253, 23.395], [5.907, 1.421, 18.115], [3.041, 0.683, 21.261], [1.949, 2.504, 22.912], [2.802, 9.649, 19.258], [1.996, 4.249, 24.869], [4.138, 7.742, 19.353], [3.365, 0.752, 23.396], [8.611, 4.254, 23.41], [10.056, 0.753, 24.93], [9.725, 2.505, 23.118], [0.701, 9.499, 24.502], [0.505, 7.548, 21.042], [8.613, 0.753, 23.407], [1.996, 0.75, 24.866], [5.463, 8.336, 14.443], [1.71, 5.872, 20.829], [1.947, 6.008, 22.916], [10.054, 7.75, 24.934], [7.198, 2.508, 22.923], [2.848, 2.601, 16.468], [0.565, 4.138, 20.978], [8.287, 5.98, 19.5], [8.144, 7.026, 14.893], [3.395, 8.01, 17.502], [7.308, 2.944, 17.422], [9.647, 7.412, 19.563], [5.921, 5.242, 14.178], [3.375, 4.005, 17.426], [9.436, 9.784, 12.572], [1.351, 8.135, 15.287], [0.226, 5.906, 19.247], [8.712, 0.536, 11.502], [5.562, 9.464, 19.018], [9.588, 8.528, 15.731], [10.387, 9.218, 19.56], [8.718, 4.042, 17.507], [0.69, 10.436, 12.202], [6.799, 10.263, 17.62], [0.403, 10.184, 17.212], [6.015, 6.57, 16.645], [3.713, 2.735, 14.901], [6.373, 6.771, 14.992], [6.003, 3.905, 18.155], [2.938, 5.997, 19.269], [8.006, 9.937, 19.098], [8.204, 1.125, 17.259], [6.867, 2.918, 15.691], [5.616, 2.706, 13.941]]}, "structure_after_r2SCAN": {"cell_angstrom": [10.5, 10.5, 30.0], "elements": "O O O O Si O O Si Si Si O O Si O O O O Si Si O O O O O Si Si O Si O O O O O Si Si Si O Si Si Si Si O O O O O O Si O O O O O O O O O O Si Si Si O O Si O O Si O O O Si O O O O O Hf O O Hf O O O O Hf O O O O O O O Hf O Hf O Hf O O Hf O O Hf Hf Hf Hf O Hf Hf O O Hf O O Hf O O O O O O Hf Hf O Hf O O O O O Hf Hf Hf O O Hf O Hf O O Hf O O O W O O O O W W O O W O O O O Y O O O W O O O W O O O O O Y", "tags": "10110100000110001001000101100101011111111000110110010101111011101001000121111222212212211111221112221112111221121212212121112112121222221221122211111111111111111111111111111", "positions_angstrom": [[2.099, 6.383, 10.494], [8.428, 9.501, 7.212], [1.326, 2.745, 9.308], [1.745, 6.054, 13.184], [6.46, 1.243, 5.736], [3.539, 9.451, 14.981], [7.334, 5.438, 5.453], [0.918, 10.482, 6.25], [5.293, 10.36, 7.981], [8.407, 6.592, 5.911], [3.147, 2.494, 5.819], [9.736, 7.195, 17.689], [6.956, 8.095, 11.08], [2.041, 4.934, 5.789], [6.105, 4.55, 7.703], [6.341, 0.931, 7.328], [5.153, -0.018, 9.566], [0.314, 2.493, 8.063], [7.405, 8.448, 7.908], [1.888, 9.488, 10.001], [0.814, 1.424, 6.973], [8.409, 8.034, 5.081], [5.873, 8.886, 7.519], [4.9, 5.32, 9.811], [0.693, 5.272, 6.657], [5.008, -0.044, 11.174], [5.628, 1.412, 11.66], [3.574, 0.929, 5.864], [9.287, 2.164, 8.456], [5.134, 2.725, 9.459], [3.861, 0.274, 7.34], [2.433, 8.407, 12.542], [2.281, 0.068, 5.352], [0.546, 9.353, 9.06], [1.493, 7.595, 13.591], [2.433, 5.477, 11.829], [10.455, 8.059, 13.283], [0.81, 6.376, 9.46], [9.167, 1.458, 10.025], [5.129, 9.52, 14.743], [2.133, 9.691, 11.591], [7.872, 6.982, 7.404], [10.147, 10.115, 5.302], [5.003, 0.852, 5.066], [5.779, 9.099, 11.565], [10.539, 7.831, 9.493], [0.218, 3.897, 7.322], [6.232, 2.503, 10.608], [3.488, 0.06, 11.684], [9.927, 5.966, 5.886], [1.153, 6.205, 7.885], [6.448, 6.588, 11.463], [7.592, 0.254, 5.076], [5.665, 0.207, 13.838], [3.555, 4.084, 7.83], [7.577, 1.924, 10.074], [4.034, 5.4, 12.161], [6.21, 3.862, 11.563], [0.627, 3.608, 10.515], [6.264, 4.364, 6.071], [5.432, 5.333, 11.338], [10.001, 0.011, 9.538], [10.496, 5.05, 9.992], [4.898, 4.13, 8.743], [9.973, 2.582, 10.986], [6.743, 2.852, 5.621], [3.355, 4.049, 6.204], [1.797, 3.995, 11.58], [0.94, 9.397, 7.454], [4.732, 4.597, 5.516], [8.635, 9.6, 5.603], [7.394, 8.361, 9.544], [4.675, 8.934, 22.931], [8.273, 8.397, 11.986], [5.676, 9.937, 16.257], [8.564, 3.583, 21.077], [2.579, 8.981, 16.665], [7.444, 0.188, 24.69], [2.146, 8.932, 22.724], [0.904, 1.934, 24.313], [7.443, 7.19, 24.702], [3.267, 7.244, 20.982], [7.443, 3.683, 24.696], [5.0, 3.688, 24.739], [4.408, 0.153, 19.334], [5.0, 7.182, 24.742], [4.679, 1.936, 22.926], [8.606, 7.34, 20.898], [9.068, 10.057, 14.24], [8.523, 1.874, 19.142], [5.643, 5.598, 19.112], [5.895, 0.202, 20.77], [6.149, 1.935, 24.319], [9.922, 8.934, 22.933], [4.484, 3.895, 19.136], [1.346, 2.173, 15.908], [7.218, 1.818, 20.695], [5.002, 0.187, 24.742], [7.395, 5.443, 22.741], [6.147, 8.934, 24.322], [6.034, 3.534, 20.557], [0.792, 0.219, 20.513], [10.114, 0.102, 18.738], [0.898, 5.435, 24.315], [1.93, 1.925, 20.566], [1.781, 8.902, 20.681], [3.612, 1.965, 19.378], [3.561, 7.184, 23.21], [6.143, 5.435, 24.322], [3.341, 3.793, 21.044], [0.601, 2.008, 18.866], [8.808, 7.186, 23.224], [7.76, 8.497, 16.506], [7.393, 8.936, 22.737], [6.992, 5.448, 20.609], [4.678, 5.436, 22.922], [10.256, 3.688, 24.744], [8.458, 0.179, 21.182], [2.197, 7.188, 24.688], [6.031, 7.306, 20.797], [9.924, 5.438, 22.929], [9.784, 3.572, 19.381], [7.145, 9.011, 20.663], [3.312, 0.462, 17.218], [3.564, 3.686, 23.207], [6.234, 0.981, 18.314], [3.246, 0.113, 21.09], [2.15, 1.937, 22.724], [3.012, 9.112, 19.068], [2.197, 3.681, 24.682], [4.389, 7.184, 19.162], [3.566, 0.185, 23.208], [8.812, 3.687, 23.222], [10.257, 0.186, 24.742], [9.926, 1.938, 22.93], [0.902, 8.932, 24.314], [0.734, 6.991, 20.889], [8.814, 0.186, 23.219], [2.197, 0.182, 24.678], [5.734, 8.01, 14.395], [1.949, 5.339, 20.641], [2.148, 5.441, 22.729], [10.255, 7.183, 24.746], [7.399, 1.94, 22.735], [2.995, 2.077, 16.327], [0.787, 3.616, 20.831], [8.533, 5.447, 19.326], [8.406, 6.628, 14.735], [3.742, 7.57, 17.288], [7.51, 2.409, 17.28], [9.886, 6.88, 19.418], [6.132, 4.924, 14.044], [3.46, 3.485, 17.315], [9.494, 9.681, 12.596], [1.504, 7.827, 15.215], [0.471, 5.371, 19.076], [8.81, 0.5, 11.599], [5.773, 8.952, 18.799], [9.765, 8.208, 15.645], [10.591, 8.698, 19.485], [8.92, 3.506, 17.362], [0.758, 10.315, 12.226], [7.031, 9.762, 17.478], [0.562, 9.726, 17.155], [6.315, 6.104, 16.541], [3.922, 2.274, 14.807], [6.637, 6.416, 14.899], [6.191, 3.421, 17.891], [3.173, 5.485, 19.07], [8.249, 9.436, 18.974], [8.346, 0.547, 17.014], [7.1, 2.367, 15.544], [5.802, 2.396, 13.825]]}, "run_times": ["melt and quench of 2 cells with the learned potential PET-MAD, 64 runs (173 atoms): 2,105 to 6,368 s each on 4 vCPUs (AMD EPYC, Intel Xeon).", "r²SCAN relaxation, 128 runs (173 atoms): 142 to 796 s each on 16 vCPUs (AMD EPYC, Intel Xeon).", "HSE06 single point, 4 runs (173 atoms): 520 to 941 s each on 16 vCPUs (AMD EPYC, Intel Xeon)."]}